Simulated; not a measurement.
{"formula": "AlF3", "space_group": "R-3c", "property": "a dopant's or impurity's charge states, levels and formation energy", "of": {"defect": "Ir on Al's site"}, "series": ["Guests on Al's site in AlF3 (R-3c)", "Ir on Al's site in different crystals"], "results": {"r²SCAN": {"method": {"name": "r²SCAN supercell at one k-point, searched from several starting structures in PBEsol, corrected for its size, and set against HSE06's band edges", "program": "VASP 6.6.1 for the supercells and the alignment of the band edges, and our DFT code for the host's permittivities, gap in HSE06 and competing phases, with our own scripts for the search, the relaxations and the size correction", "known_error": "As it's run here, against 33 measured levels of 4d and 5d metals on a site (21 in Si or Ge), this method was 0.18 eV off on average, or 14% of the gap (35% at worst), and mostly too high, where guessing mid-gap is 26% off. Any that it didn't find in the gap (5) count as at its edge. That passed our mark. The tests of the method as it's run here weren't blind: the calculation, and our rules for which values count, were refined after results on those cases had been seen, though nothing was fitted to them. Formation energies were checked only for 8 interstitial 3d metals in Si, and were 0.43 eV (16%) from measured ones on average, and mostly too low.", "formation_energies": "They are VASP's, and aren't shifted to our DFT code's, since no repeat in that code gave one. Only one of the host's elements is set by our DFT code's formation energy of the host. VASP's PAW files here are lighter, and on 247 binary compounds such files' formation energies differed from our DFT code's by 2% on average, but by up to 0.6 eV an ion in oxides."}, "values": {"stable_charges": null, "transition_levels": null, "formation_energy_with_fermi_level_at_valence_band_top_eV": null, "formation_energy_with_fermi_level_in_mid_gap_eV": null}}, "HSE06": {"method": {"name": "HSE06 supercell at one k-point, with the atoms relaxed from where r²SCAN left them after a search in PBEsol, and also from where the other hybrid did, and corrected for its size", "program": "Our DFT code, after the semilocal runs in VASP 6.6.1, with our own scripts for the search, the relaxations and the size correction", "known_error": "As it's run here, against 33 measured levels of 4d and 5d metals on a site (21 in Si or Ge), this method was 0.12 eV off on average, or 10% of the gap (32% at worst), and mostly too high, where guessing mid-gap is 26% off. Any that it didn't find in the gap (6) count as at its edge. That passed our mark. The tests of the method as it's run here weren't blind: the calculation, and our rules for which values count, were refined after results on those cases had been seen, though nothing was fitted to them."}, "values": {"stable_charges": null, "transition_levels": null}}, "DD-RSH-CAM": {"method": {"name": "DD-RSH-CAM supercell at one k-point, with the atoms relaxed from where r²SCAN left them after a search in PBEsol, and also from where the other hybrid did, and corrected for its size", "program": "Our DFT code, after the semilocal runs in VASP 6.6.1, with our own scripts for the search, the relaxations and the size correction", "known_error": "As it's run here, against 31 measured levels of 4d and 5d metals on a site (21 in Si or Ge), this method was 0.17 eV off on average, or 13% of the gap (32% at worst), and mostly too high, where guessing mid-gap is 25% off. Any that it didn't find in the gap (6) count as at its edge. That passed our mark. It gave no value for 2 more. The tests of the method as it's run here weren't blind: the calculation, and our rules for which values count, were refined after results on those cases had been seen, though nothing was fitted to them."}, "values": {"stable_charges": null, "transition_levels": null}}}, "explaining_quantities": {"about": "These are for the first supercell, and the charges that came out stable, except those whose energy is only an estimate. Each functional relaxes from the last one's structure, and stops once it's predicted to gain under 8 meV more (16 in r²SCAN, after its first step), so distances may be a few hundredths of an Å off its own minimum, or still the last one's. One k-point can split bonds that should be equal, by as much as 6% for a soft centre in a narrow gap, and so a splitting of that size doesn't show a real distortion. A guest's move off its site may be false too. Orbitals are Kohn–Sham ones at the supercell's one k-point, which misses the band edges, and count from that functional's own valence-band top with no correction for the cell's charge, so they aren't transition levels. The nearest atoms needn't all be bonded.", "host_band_edges_on_r²SCAN's_structure_with_the_mean_potentials_aligned": {"r²SCAN": {"valence_band_top_eV": 0.0, "conduction_band_bottom_eV": 9.08}, "HSE06": {"valence_band_top_eV": -1.18}}, "r²SCAN": {"moments_and_shares": "within VASP's atomic spheres", "nearest_atoms_of_the_replaced_atom_Å": {"F": [1.8, 1.8, 1.8, 1.8, 1.8, 1.8]}, "by_charge": {"+2": {"is_settled": false, "nearest_atoms_Å": {"F": [1.88, 1.88, 1.89, 1.89, 1.92, 1.93]}, "guest_off_its_site_Å": 0.01, "largest_move_of_a_host_atom_Å": 0.26, "the_cell's_moment_μB": 2, "moment_on_the_guest_μB": 1.29, "highest_filled_orbital": {"eV": 0.61, "percent_on_the_guest": 61}, "lowest_empty_orbital": {"eV": 1.09, "percent_on_the_guest": 66}}, "+1": {"is_settled": false, "nearest_atoms_Å": {"F": [1.95, 1.95, 1.95, 1.95, 1.95, 1.95]}, "guest_off_its_site_Å": 0.01, "largest_move_of_a_host_atom_Å": 0.24, "the_cell's_moment_μB": 1, "moment_on_the_guest_μB": 0.74, "highest_filled_orbital": {"eV": 1.66, "percent_on_the_guest": 71}, "lowest_empty_orbital": {"eV": 2.34, "percent_on_the_guest": 74}}, "0": {"is_settled": false, "nearest_atoms_Å": {"F": [1.99, 1.99, 2.0, 2.0, 2.0, 2.0]}, "guest_off_its_site_Å": 0.01, "largest_move_of_a_host_atom_Å": 0.27, "the_cell's_moment_μB": 0, "highest_filled_orbital": {"eV": 3.44, "percent_on_the_guest": 80}, "lowest_empty_orbital": {"eV": 6.7, "percent_on_the_guest": 75}}, "-1": {"is_settled": false, "nearest_atoms_Å": {"F": [2.04, 2.04, 2.04, 2.04, 2.26, 2.26]}, "guest_off_its_site_Å": 0.0, "largest_move_of_a_host_atom_Å": 0.57, "the_cell's_moment_μB": 1, "moment_on_the_guest_μB": 0.84, "highest_filled_orbital": {"eV": 6.44, "percent_on_the_guest": 80}, "lowest_empty_orbital": {"eV": 7.92, "percent_on_the_guest": 79}}, "-2": {"is_settled": false, "nearest_atoms_Å": {"F": [2.01, 2.01, 2.05, 2.06, 2.33], "Al": [2.48]}, "guest_off_its_site_Å": 0.32, "largest_move_of_a_host_atom_Å": 1.64, "the_cell's_moment_μB": 0, "highest_filled_orbital": {"eV": 5.39, "percent_on_the_guest": 84}, "lowest_empty_orbital": {"eV": 7.88, "percent_on_the_guest": 80}}, "-4": {"is_settled": false, "nearest_atoms_Å": {"F": [2.0, 2.1, 2.26, 2.36], "Al": [2.35, 2.39]}, "guest_off_its_site_Å": 0.45, "largest_move_of_a_host_atom_Å": 1.83, "the_cell's_moment_μB": 0, "highest_filled_orbital": {"eV": 5.79, "percent_on_the_guest": 90}, "lowest_empty_orbital": {"eV": 8.82, "percent_on_the_guest": 70}}}}, "HSE06": {"moments_and_shares": "Hirshfeld's and Voronoi's, in our DFT code", "nearest_atoms_of_the_replaced_atom_Å": {"F": [1.8, 1.8, 1.8, 1.8, 1.8, 1.8]}, "by_charge": {"+2": {"is_settled": false, "nearest_atoms_Å": {"F": [1.85, 1.85, 1.87, 1.87, 1.87, 1.88]}, "guest_off_its_site_Å": 0.01, "largest_move_of_a_host_atom_Å": 0.23, "the_cell's_moment_μB": 2, "moment_on_the_guest_μB": 1.33, "highest_filled_orbital": {"eV": 0.76, "percent_on_the_guest": 52}, "lowest_empty_orbital": {"eV": 2.83, "percent_on_the_guest": 61}}, "+1": {"is_settled": false, "nearest_atoms_Å": {"F": [1.92, 1.92, 1.92, 1.92, 1.92, 1.92]}, "guest_off_its_site_Å": 0.0, "largest_move_of_a_host_atom_Å": 0.21, "the_cell's_moment_μB": 1, "moment_on_the_guest_μB": 0.75, "highest_filled_orbital": {"eV": 1.92, "percent_on_the_guest": 61}, "lowest_empty_orbital": {"eV": 4.28, "percent_on_the_guest": 68}}, "0": {"is_settled": false, "nearest_atoms_Å": {"F": [1.97, 1.97, 1.97, 1.97, 1.97, 1.97]}, "guest_off_its_site_Å": 0.0, "largest_move_of_a_host_atom_Å": 0.24, "the_cell's_moment_μB": 0, "highest_filled_orbital": {"eV": 3.7, "percent_on_the_guest": 70}, "lowest_empty_orbital": {"eV": 8.91, "percent_on_the_guest": 65}}, "-1": {"is_settled": false, "nearest_atoms_Å": {"F": [2.01, 2.01, 2.02, 2.02, 2.24, 2.24]}, "guest_off_its_site_Å": 0.0, "largest_move_of_a_host_atom_Å": 0.54, "the_cell's_moment_μB": 1, "moment_on_the_guest_μB": 0.81, "highest_filled_orbital": {"eV": 6.85, "percent_on_the_guest": 70}, "lowest_empty_orbital": {"eV": 10.3, "percent_on_the_guest": 68}}, "-2": {"is_settled": false, "nearest_atoms_Å": {"F": [1.99, 1.99, 2.03, 2.04, 2.34], "Al": [2.44]}, "guest_off_its_site_Å": 0.33, "largest_move_of_a_host_atom_Å": 1.65, "the_cell's_moment_μB": 0, "highest_filled_orbital": {"eV": 5.59, "percent_on_the_guest": 71}, "lowest_empty_orbital": {"eV": 10.02, "percent_on_the_guest": 68}}, "-4": {"is_settled": false, "nearest_atoms_Å": {"F": [1.99, 2.07, 2.26, 2.3], "Al": [2.32, 2.41]}, "guest_off_its_site_Å": 0.4, "largest_move_of_a_host_atom_Å": 2.06, "the_cell's_moment_μB": 0, "highest_filled_orbital": {"eV": 5.75, "percent_on_the_guest": 78}, "lowest_empty_orbital": {"eV": 10.28, "percent_on_the_guest": 46}}}}, "DD-RSH-CAM": {"moments_and_shares": "Hirshfeld's and Voronoi's, in our DFT code", "nearest_atoms_of_the_replaced_atom_Å": {"F": [1.77, 1.77, 1.77, 1.77, 1.77, 1.77]}, "by_charge": {"+4": {"is_settled": false, "nearest_atoms_Å": {"F": [1.78, 1.78, 1.78, 1.79, 1.79, 1.8]}, "guest_off_its_site_Å": 0.0, "largest_move_of_a_host_atom_Å": 0.34, "the_cell's_moment_μB": 4, "moment_on_the_guest_μB": 2.02, "highest_filled_orbital": {"eV": 0.24, "percent_on_the_guest": 0}, "lowest_empty_orbital": {"eV": 6.36, "percent_on_the_guest": 60}}, "+3": {"is_settled": false, "nearest_atoms_Å": {"F": [1.78, 1.78, 1.78, 1.78, 1.79, 1.79]}, "guest_off_its_site_Å": 0.0, "largest_move_of_a_host_atom_Å": 0.36, "the_cell's_moment_μB": 3, "moment_on_the_guest_μB": 2.02, "highest_filled_orbital": {"eV": 0.15, "percent_on_the_guest": 0}, "lowest_empty_orbital": {"eV": 6.19, "percent_on_the_guest": 60}}, "+2": {"is_settled": false, "nearest_atoms_Å": {"F": [1.8, 1.8, 1.85, 1.85, 1.85, 1.85]}, "guest_off_its_site_Å": 0.0, "largest_move_of_a_host_atom_Å": 0.26, "the_cell's_moment_μB": 2, "moment_on_the_guest_μB": 1.49, "highest_filled_orbital": {"eV": 0.64, "percent_on_the_guest": 51}, "lowest_empty_orbital": {"eV": 7.55, "percent_on_the_guest": 66}}, "+1": {"is_settled": false, "nearest_atoms_Å": {"F": [1.88, 1.88, 1.89, 1.89, 1.89, 1.89]}, "guest_off_its_site_Å": 0.0, "largest_move_of_a_host_atom_Å": 0.23, "the_cell's_moment_μB": 1, "moment_on_the_guest_μB": 0.82, "highest_filled_orbital": {"eV": 2.03, "percent_on_the_guest": 61}, "lowest_empty_orbital": {"eV": 9.31, "percent_on_the_guest": 71}}, "0": {"is_settled": false, "nearest_atoms_Å": {"F": [1.95, 1.95, 1.95, 1.95, 1.95, 1.95]}, "guest_off_its_site_Å": 0.0, "largest_move_of_a_host_atom_Å": 0.27, "the_cell's_moment_μB": 0, "highest_filled_orbital": {"eV": 4.08, "percent_on_the_guest": 70}, "lowest_empty_orbital": {"eV": 14.62, "percent_on_the_guest": 66}}, "-1": {"is_settled": false, "nearest_atoms_Å": {"F": [2.0, 2.01, 2.01, 2.01, 2.22, 2.22]}, "guest_off_its_site_Å": 0.01, "largest_move_of_a_host_atom_Å": 0.58, "the_cell's_moment_μB": 1, "moment_on_the_guest_μB": 0.84, "highest_filled_orbital": {"eV": 7.49, "percent_on_the_guest": 71}, "lowest_empty_orbital": {"eV": 15.94, "percent_on_the_guest": 69}}, "-2": {"is_settled": false, "nearest_atoms_Å": {"F": [1.97, 1.98, 2.01, 2.02, 2.29], "Al": [2.44]}, "guest_off_its_site_Å": 0.32, "largest_move_of_a_host_atom_Å": 1.8, "the_cell's_moment_μB": 0, "highest_filled_orbital": {"eV": 6.63, "percent_on_the_guest": 58}, "lowest_empty_orbital": {"eV": 15.57, "percent_on_the_guest": 28}}, "-4": {"is_settled": false, "nearest_atoms_Å": {"F": [2.0, 2.03, 2.23, 2.26], "Al": [2.3, 2.41]}, "guest_off_its_site_Å": 0.38, "largest_move_of_a_host_atom_Å": 2.3, "the_cell's_moment_μB": 0, "highest_filled_orbital": {"eV": 6.7, "percent_on_the_guest": 51}, "lowest_empty_orbital": {"eV": 15.41, "percent_on_the_guest": 30}}}}}, "structure": {"host": {"relaxed_in": "r²SCAN", "relaxed_by": "our DFT code", "cell": {"a": 4.884, "c": 12.484}, "sites": [["Al", "6b", 0, 0, 0], ["F", "18e", 0.4135, 0, 0.25]], "starting_structure": "a measured one from the Crystallography Open Database"}, "defect_in_r²SCAN": {"supercell_vectors_Å": [[-4.884, -8.459, 0.0], [-9.768, 0.0, 0.0], [-4.884, -2.82, -8.323]], "the_16_nearest_atoms_from_the_guest_by_charge_Å": {"+2, not settled": [["F", -0.64, -1.39, -1.09], ["F", -0.89, 1.24, -1.11], ["F", 0.9, -1.22, 1.11], ["F", 0.65, 1.4, 1.09], ["F", -1.57, -0.13, 1.1], ["F", 1.59, 0.14, -1.09], ["F", 1.37, -3.1, -0.97], ["F", -1.35, 3.11, 0.98], ["F", -3.37, 0.37, -0.98], ["F", -2.01, -2.74, 0.99], ["F", 2.02, 2.74, -0.98], ["F", 3.39, -0.37, 0.99], ["Al", -2.52, -1.48, 2.16], ["Al", 0.04, -2.93, -2.16], ["Al", 2.53, 1.49, -2.15], ["Al", -2.55, 1.45, -2.16]], "+1, not settled": [["F", 0.65, 1.45, 1.12], ["F", -1.58, -0.18, 1.12], ["F", -0.94, 1.28, -1.13], ["F", -0.64, -1.46, -1.13], ["F", 1.59, 0.17, -1.12], ["F", 0.94, -1.29, 1.12], ["F", -1.38, 3.12, 0.99], ["F", 2.02, 2.76, -1.0], ["F", -2.01, -2.76, 0.99], ["F", -3.4, 0.36, -1.0], ["F", 1.39, -3.12, -1.0], ["F", 3.4, -0.37, 1.0], ["Al", 0.0, 2.88, 2.13], ["Al", -2.5, -1.46, 2.13], ["Al", -2.51, 1.43, -2.14], ["Al", 2.51, -1.44, 2.13]], "0, not settled": [["F", 0.97, -1.32, 1.13], ["F", 1.63, 0.2, -1.13], ["F", -0.66, -1.5, -1.14], ["F", 0.65, 1.51, 1.13], ["F", -1.64, -0.18, 1.13], ["F", -0.99, 1.32, -1.13], ["Al", 2.47, -1.43, 2.11], ["Al", -0.01, -2.85, -2.11], ["Al", -2.49, -1.42, 2.1], ["Al", 2.48, 1.43, -2.11], ["Al", 0.0, 2.86, 2.1], ["Al", -2.48, 1.44, -2.11], ["F", 1.39, -3.12, -1.01], ["F", -2.02, -2.77, 1.0], ["F", 3.41, -0.35, 1.01], ["F", 2.01, 2.78, -1.01]], "-1, not settled": [["F", -1.68, -0.18, 1.14], ["F", 1.68, 0.18, -1.14], ["F", 0.99, -1.37, 1.14], ["F", -0.99, 1.37, -1.14], ["F", -0.88, -1.69, -1.22], ["F", 0.89, 1.68, 1.22], ["Al", -2.45, 1.43, -2.1], ["Al", 2.45, -1.43, 2.1], ["Al", -2.47, -1.41, 2.09], ["Al", 2.47, 1.42, -2.09], ["F", -1.98, -2.78, 1.0], ["F", 1.98, 2.78, -1.0], ["Al", 0.06, 2.88, 2.11], ["Al", -0.06, -2.88, -2.11], ["F", -1.37, 3.15, 1.0], ["F", 1.38, -3.15, -1.0]], "-2, not settled": [["F", -1.71, -0.39, 0.98], ["F", -0.95, 1.16, -1.34], ["F", 1.04, -1.42, 1.05], ["F", 1.65, 0.08, -1.23], ["F", -0.51, -1.83, -1.36], ["Al", 0.46, 1.95, 1.46], ["F", 2.1, 1.4, 1.08], ["F", -1.23, 2.84, 0.76], ["F", -0.92, 1.38, 2.85], ["Al", -2.43, -1.67, 1.93], ["Al", -2.41, 1.2, -2.29], ["F", 2.09, 2.59, -1.26], ["F", -3.36, 0.1, -1.19], ["Al", 2.53, -1.67, 1.93], ["Al", 2.54, 1.17, -2.26], ["F", -0.92, -2.0, 2.9]], "-4, not settled": [["F", -0.36, -1.57, -1.2], ["F", 0.82, 1.55, 1.16], ["F", 1.58, -1.19, 1.08], ["Al", -1.67, -0.51, 1.57], ["F", 1.99, 0.45, -1.2], ["Al", -1.32, 1.45, -1.37], ["F", -2.07, 1.22, 1.54], ["F", 0.0, 2.59, -1.21], ["F", -1.62, -2.62, 0.91], ["F", -3.02, 0.61, -1.05], ["F", -0.51, -1.47, 2.96], ["F", -1.46, 0.07, -3.04], ["Al", 0.4, -2.78, -2.14], ["F", -3.4, -0.8, 1.0], ["Al", 0.41, 2.96, 2.09], ["F", 1.81, -3.03, -1.01]]}}}, "notes": {"on all the methods": ["Charges from +4 to −4 were calculated, in a supercell of 64 atoms whose images lie 9.8 Å apart. There, at one mean-value k-point, away from Γ, VASP relaxed 38 defect structures with PBEsol, and then, with r²SCAN, the best at each charge that the defect held. A relaxation stops, often at its first step in the second functional, once it is predicted to gain under 4 meV more in the first or 8 meV in the second (16 after its first step), and that gain is counted. One that runs out of steps may have up to 50 meV left. The size correction (after Kumagai and Oba) uses a static permittivity of 4.7 to 5.0 by axis.", "An electron that might trap itself beside it wasn't sought.", "Only the nearest neighbours are listed, so longer bonds may be left out.", "Every value leaves out spin–orbit coupling, which in r²SCAN hardly changes the host's gap. It is strong in the 5d shell of Ir, so any level or spin that involves that shell is less sure.", "The host was relaxed with its symmetry kept. On a coarser k-mesh that both codes took, VASP's gap with the supercell's PAW files differs from our DFT code's in HSE06 by −0.041 eV (−0.4%), and in DD-RSH-CAM by −0.172 eV (−1.1%). The conduction-band bottom is set by our DFT code's gap, so depths below it from VASP's cells would change by as much against VASP's own.", "DD-RSH-CAM's share of exact exchange comes from the electronic permittivity in r²SCAN, and wasn't made self-consistent. Fitted to the screening in the random-phase approximation on r²SCAN's bands, its inverse range is 1.55 Å⁻¹.", "The search can miss a lower structure. In the quickest 59 settled defects of a random sample, twelve further random starting structures at each charge that they held lowered the least energy at some Fermi level by over 0.1 eV in 8, in r²SCAN's first supercell, and by up to 1.3 eV (26% of that gap). This record's search had no such random structures.", "To scale any error here, 0.1 eV is 0.95% of this crystal's gap in HSE06. The tests and other runs of ours that the methods' notes cite mostly used earlier builds of the programs."], "on r²SCAN": ["Aligned by the mean electrostatic potential, HSE06's valence-band top lies 1.18 eV below r²SCAN's, and its conduction-band bottom 0.26 eV above r²SCAN's, whose gap is 9.08 eV with the supercell's settings. Unless it is said below, a deep level stays put while those edges move, so its depth changes by that edge's shift.", "The defect's levels aren't settled, since at a charge of +4 and −1 a run didn't finish or didn't settle.", "The study goes on without counting those runs of the defect, so none of the numbers below is settled. It takes more than one electron at once, but there the charge −3 lies 0.01 eV higher, so near that a negative U isn't shown.", "At a charge of 0, it has 6 F at 2.00 Å, where Al had 6 F at 1.80 Å. At a charge of −1, with one unpaired electron and 86% of the atoms' spin on one Ir, it has 6 F at 2.04 to 2.26 Å, where Al had 6 F at 1.80 Å. At a charge of +1, with one unpaired electron and 76% of the atoms' spin on one Ir, it has 6 F at 1.95 Å, where Al had 6 F at 1.80 Å. At a charge of +2, with two unpaired electrons and 66% of the atoms' spin on one Ir, it has 6 F at 1.88 to 1.93 Å, where Al had 6 F at 1.80 Å. At a charge of −2, it has 5 F at 2.01 to 2.33 Å, where Al had 6 F at 1.80 Å (of which 1 F is now 2.75 Å away), and lies 0.3 Å off the site, and one F atom has moved 1.6 Å away from the defect's site.", "Formation energy, not settled: 0.91 eV with the Fermi level in mid-gap (−4.20 eV at the valence-band top and −2.62 eV at the conduction-band bottom), under the conditions of growth that favour the defect most, with chemical potentials, counted from the elements at 0 K, of 0.00 eV for Ir and −9.35 eV for Al, in equilibrium with solid IrF₃ from the Materials Project. Where the energy is below zero, the defect would form until it had moved the Fermi level.", "At a charge of +1 the defect can capture an electron from the conduction-band bottom, which frees 6.85 eV. Its luminescence isn't settled, since its levels aren't, so these numbers are only for information. The atoms then move, by 1.0 amu^½ Å in mass-weighted distance, and give 1.19 eV to phonons, so the emission peaks at 5.66 eV. Of that relaxation, 0.68 eV is the correction for the cell's size, mostly for the ions' polarisation beyond it. The motion and its forces are only those within the cell. By the forces that set off that motion, the phonons' mean energy is 83 meV, and so the Huang–Rhys factor is 14. That makes the band 0.74 eV wide at half its height in the cold, and 0.77 eV at 300 K. The two states' parabolas cross 6.8 eV up, which is the classical barrier to capture without light. Any error in HSE06's gap passes into these energies.", "At a charge of +4 and −1 at least one starting structure didn't settle, or moved atoms too far out for this cell, and is left out. Where Ir has a partly filled d or f shell, its levels are less sure, since r²SCAN misplaces such a shell. That near the conduction-band bottom, and at so high a charge, (−2/−4) may not lie in the gap at all, given the error of the correction for the cell's size. The search stops at a charge of −4, though the defect may have room for more electrons. So a level may be missing, and the formation energy too high where the Fermi level is high.", "The chemical potentials rest on energies at 0 K in r²SCAN, by our DFT code, of the elements, the host and any competing phases, each relaxed within its symmetry and searched for lower magnetic states in small cells. Those phases were picked from lists of known and predicted crystals by earlier calculations and learned potentials' estimates, so one may have been missed. Unmeasured cells that seem to be only the host with a little of the guest weren't counted.", "The formation energy depends only on the difference between the two chemical potentials, and other pairs may give the same."], "on HSE06": ["The defect's levels aren't settled, since at a charge of +4 and −1 a run didn't finish or didn't settle. The study goes on without counting those runs of the defect, so none of the numbers below is settled.", "Our DFT code then relaxed the perfect cell and 13 of the defect's structures in HSE06, on the same lattice. The perfect cell's atoms moved by up to 0.01 Å, which gained 0.02 eV, and the defect's structures were given the same moves beforehand. The valence-band top and the gap of 10.54 eV are HSE06's by our DFT code for the crystal's own cell, whose atoms were relaxed likewise, but on a k-mesh and with its symmetry kept. That widened the gap by 0.03 eV.", "At each structure's end our DFT code searched for a lower electronic state, with the net spin free. The atoms were held in that search, so it can miss a state that is lower only once they have moved. For the states that count it found none more than 0.03 eV lower.", "At a charge of +4 the defect was also relaxed from the structure and spin that it has in DD-RSH-CAM, which gave the state that counts, whose gain on relaxing is from there. At a charge of −4 the defect was also relaxed from the structure and spin that it has in DD-RSH-CAM, which gave the state that counts, whose gain on relaxing is from there. At a charge of −2 the defect was also relaxed from the structure and spin that it has in DD-RSH-CAM, which gave no clearly lower state that it holds tightly.", "It takes more than one electron at once (negative U), and there the charge −3 lies 0.15 eV higher.", "At a charge of 0, it has 6 F at 1.97 Å, where Al had 6 F at 1.80 Å. At a charge of +1, with one unpaired electron and 76% of the atoms' spin on one Ir, it has 6 F at 1.92 Å, where Al had 6 F at 1.80 Å. At a charge of −1, with one unpaired electron and 81% of the atoms' spin on one Ir, it has 6 F at 2.01 to 2.24 Å, where Al had 6 F at 1.80 Å. At a charge of +2, with two unpaired electrons and 67% of the atoms' spin on one Ir, it has 6 F at 1.85 to 1.88 Å, where Al had 6 F at 1.80 Å. At a charge of −2, it has 5 F at 1.99 to 2.34 Å, where Al had 6 F at 1.80 Å (of which 1 F is now 2.73 Å away), and lies 0.3 Å off the site, and one F atom has moved 1.6 Å away from the defect's site.", "The defect's own relaxation in HSE06 gained 0.24 eV at +4, 0.21 eV at +3, 0.11 eV at +2, 0.08 eV at +1, 0.03 eV at 0, 0.01 eV at −1, 0.02 eV at −2, 0.02 eV at −3 and 0.60 eV at −4.", "At a charge of +1 the defect can capture an electron from the conduction-band bottom, which frees 6.98 eV. Its luminescence isn't settled, since its levels aren't, so these numbers are only for information. The atoms then move, by 1.1 amu^½ Å in mass-weighted distance, and give 1.34 eV to phonons, so the emission peaks at 5.63 eV. Of that relaxation, 0.68 eV is the correction for the cell's size, mostly for the ions' polarisation beyond it. The motion and its forces are only those within the cell. By the forces that set off that motion, the phonons' mean energy is 87 meV, and so the Huang–Rhys factor is 16. That makes the band 0.80 eV wide at half its height in the cold, and 0.83 eV at 300 K. The two states' parabolas cross 5.9 eV up, which is the classical barrier to capture without light. Any error in HSE06's gap passes into these energies.", "At a charge of +4 and −1 at least one starting structure didn't settle, or moved atoms too far out for this cell, and is left out. Where Ir has a partly filled d or f shell, its levels are less sure, since its starting structures and spins come from semilocal functionals, and a hybrid too can misplace such a shell. That near the conduction-band bottom, and at so high a charge, (−2/−4) may not lie in the gap at all, given the error of the correction for the cell's size. The search stops at a charge of −4, though the defect may have room for more electrons. So a level may be missing where the Fermi level is high."], "on DD-RSH-CAM": ["The defect's levels aren't settled, since at a charge of +4 and −1 a run didn't finish or didn't settle. The study goes on without counting those runs of the defect, so none of the numbers below is settled.", "Our DFT code then relaxed the perfect cell and twelve of the defect's structures in DD-RSH-CAM, on the same lattice. The perfect cell's atoms moved by up to 0.14 Å, which gained 0.98 eV, and the defect's structures were given the same moves beforehand. The valence-band top and the gap of 15.53 eV are DD-RSH-CAM's by our DFT code for the crystal's own cell, whose atoms were relaxed likewise, but on a k-mesh and with its symmetry kept. That widened the gap by 0.12 eV. DD-RSH-CAM's share of exact exchange falls from 100% at short range to 51% at long range, which is the inverse of the crystal's electronic permittivity, and is half way between at 0.3 Å.", "At each structure's end our DFT code searched for a lower electronic state, with the net spin free. The atoms were held in that search, so it can miss a state that is lower only once they have moved. For the states that count it found none more than 0.03 eV lower.", "At a charge of −4 the defect was also relaxed from the structure and spin that it has in HSE06, which gave no clearly lower state that it holds tightly. At a charge of −2 the defect was also relaxed from the structure and spin that it has in HSE06, which gave no clearly lower state that it holds tightly.", "It takes more than one electron at once (negative U), and there the charge −3 lies 0.31 eV higher.", "That puts (+2/+1) 9.06 eV, (+1/0) 6.85 eV, (0/−1) 2.32 eV, (−1/−2) 1.18 eV and (−2/−4) 0.02 eV below HSE06's conduction-band bottom.", "At a charge of 0, it has 6 F at 1.95 Å, where Al had 6 F at 1.77 Å. At a charge of +1, with one unpaired electron and 82% of the atoms' spin on one Ir, it has 6 F at 1.89 Å, where Al had 6 F at 1.77 Å. At a charge of −1, with one unpaired electron and 84% of the atoms' spin on one Ir, it has 6 F at 2.00 to 2.22 Å, where Al had 6 F at 1.77 Å. At a charge of +2, with two unpaired electrons and 75% of the atoms' spin on one Ir, it has 6 F at 1.80 to 1.85 Å, where Al had 6 F at 1.77 Å. At a charge of −2, it has 5 F at 1.97 to 2.29 Å, where Al had 6 F at 1.77 Å (of which 1 F is now 2.73 Å away), and lies 0.3 Å off the site, and one F atom has moved 1.8 Å away from the defect's site.", "The defect's own relaxation in DD-RSH-CAM gained 2.22 eV at +4, 0.39 eV at +3, 0.18 eV at +2, 0.09 eV at +1, 0.05 eV at 0, 0.13 eV at −1, 0.29 eV at −2, 0.36 eV at −3 and 0.86 eV at −4.", "At a charge of +1 the defect can capture an electron from the conduction-band bottom, which frees 9.28 eV. Its luminescence isn't settled, since its levels aren't, so these numbers are only for information. The atoms then move, by 1.0 amu^½ Å in mass-weighted distance, and give 1.49 eV to phonons, so the emission peaks at 7.80 eV. Of that relaxation, 0.71 eV is the correction for the cell's size, mostly for the ions' polarisation beyond it. The motion and its forces are only those within the cell. By the forces that set off that motion, the phonons' mean energy is 95 meV, and so the Huang–Rhys factor is 16. That makes the band 0.88 eV wide at half its height in the cold, and 0.91 eV at 300 K. The two states' parabolas cross 10.2 eV up, which is the classical barrier to capture without light. Any error in DD-RSH-CAM's gap passes into these energies.", "At a charge of +4 and −1 at least one starting structure didn't settle, or moved atoms too far out for this cell, and is left out. Where Ir has a partly filled d or f shell, its levels are less sure, since its starting structures and spins come from semilocal functionals, and a hybrid too can misplace such a shell. The search stops at a charge of −4, though the defect may have room for more electrons. So a level may be missing where the Fermi level is high.", "No charge more positive than +4 was calculated, though it may reach one, so a level may be missing, and the formation energy too high."]}, "run_times": ["HSE06 single point, with a search for lower states, in our DFT code, 2 runs (64 atoms): 85 to 109 s each on 8 vCPUs (AMD EPYC).", "HSE06 relaxation, with a search for lower states, in our DFT code, 15 runs (64 atoms): 71 to 3,867 s each on 8 vCPUs (AMD EPYC, Intel Xeon).", "HSE06 band edges of the host in our DFT code (8 atoms): 6 s on 16 vCPUs (AMD EPYC).", "HSE06 relaxation of the host's own cell in our DFT code (8 atoms): 19 s on 8 vCPUs (AMD EPYC).", "HSE06 band edges of the host in our DFT code (8 atoms): 10 s on 8 vCPUs (AMD EPYC).", "DD-RSH-CAM single point, with a search for lower states, in our DFT code, 2 runs (64 atoms): 190 to 328 s each on 8 vCPUs (AMD EPYC, Intel Xeon).", "DD-RSH-CAM relaxation, with a search for lower states, in our DFT code, 14 runs (64 atoms): 182 to 5,935 s each on 8 vCPUs (AMD EPYC, Intel Xeon).", "DD-RSH-CAM band edges of the host in our DFT code (8 atoms): 11 s on 16 vCPUs (AMD EPYC).", "DD-RSH-CAM relaxation of the host's own cell in our DFT code (8 atoms): 32 s on 8 vCPUs (AMD EPYC).", "DD-RSH-CAM band edges of the host in our DFT code (8 atoms): 18 s on 8 vCPUs (AMD EPYC)."]}